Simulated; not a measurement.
{"formula": "CrIr5", "space_group": "P-62m", "property": "orbital make-up of the electronic states", "method": {"name": "r²SCAN, with Löwdin's projections of the states", "program": "our DFT code", "known_error": "In our tests on 61 crystals, our DFT code and VASP agreed within 0.05 eV on a centre and 1 point on a share nine times in ten, but another choice of orbitals often changes a share by 10 to 60% of itself, and typically moves a centre by 0.1 eV, or by 0.3 for an early metal's d and 0.7 for a metal's p."}, "notes": ["Our DFT code projects the states on free atoms' orbitals, made orthogonal by Löwdin's method, and our own script averages over energy, so counts and shares are approximate.", "A shell's centre is the mean energy of the middle 80% of its filled states, over all its element's atoms, and its marks are the means around their 10% and 90% points. Its count includes its share of the bonds, so a formally empty shell has one too.", "Energies are from the Fermi level, and states are counted down to −12 eV, or −17 for Cr 3d. A shell may have gaps between its marks, so its centre is a mean and needn't be a level. Weight in a distant band can pull a mark far out, and the centre too.", "Densities of states are of both spins, and are converged to about 5%, except beside narrow peaks and in dips. Those at the Fermi level are averaged over about 0.1 eV, so beside a steep edge they take in its tail.", "The rest of the states lies in shells that aren't named, such as most elements' outer s, or in no orbital, as between the atoms. Most metals' empty p shells aren't projected on, so their neighbours' counts and shares take in part of that weight.", "These states are calculated without spin–orbit coupling, which would split Ir 5d.", "The remaining notes are on the crystal's structure and ground state.", "r²SCAN puts the magnetic metals Cr, Fe and Co too low in energy beside many of their compounds, so one that has been made can seem unstable, most of all where that element is among its competing phases.", "r²SCAN can give a metal moments that are too large, or that the real one lacks, and can choose the wrong order."], "caution": "The crystal's structure or ground state is in some doubt; see the notes after the results.", "values": {"filled_shells": {"Cr 3d": {"electrons_per_atom": 5.0, "centre_eV": -2.47, "lower_mark_eV": -5.9, "upper_mark_eV": -0.6}, "Ir 5d": {"electrons_per_atom": 7.8, "centre_eV": -4.07, "lower_mark_eV": -6.9, "upper_mark_eV": -1.1}}, "states_at_the_fermi_level_per_eV_per_atom": 0.85, "mean_states_per_eV_per_atom_in_ranges_from_the_fermi_level": {"−1.5 to 0 eV": 0.86, "−0.3 to 0 eV": 0.82, "0 to 0.3 eV": 0.98, "0 to 1.5 eV": 1.03}, "shares_at_the_fermi_level_percent": {"Ir 5d": 77, "Cr 3d": 17, "the rest": 6}, "states_at_the_fermi_level_per_eV_per_atom_of_its_element": {"Cr 3d": 0.87, "Ir 5d": 0.79}}, "structure": {"cell": {"a": 4.717, "c": 4.339}, "sites": [["Cr", "1a", 0, 0, 0], ["Ir", "2c", "1/3", "2/3", 0], ["Ir", "3g", 0.333, 0, 0.5]], "relaxed_in": "r²SCAN", "starting_structure": "a calculated one from the Alexandria database"}, "ground_state": {"method": "r²SCAN", "program": "our DFT code", "energy_above_hull_meV_per_atom": 86, "magnetic_order": "antiferromagnetic"}, "notes_on_the_results": {"notes": ["Within 1.5 eV of the Fermi level the density of states, per eV and atom and averaged over about 0.1 eV, is highest (1.49) at +0.70 eV. It stays above half of that from −0.68 to +1.18 eV. Within 1.5 eV of the Fermi level it is lowest (0.58) at the upper end of that range.", "The remaining notes are on the crystal's structure and ground state.", "Another structure of this formula, one from Alexandria in space group Cmmm, lies 63 meV per atom below the crystal.", "A non-collinear magnetic order, of which none was calculated, is likely to be lower."]}, "run_times": {"this_property": ["Our DFT code, r²SCAN single point with density of states (12 atoms, 320 k-points, 1,680-point k-mesh for the density of states, spin-polarised): 2.5 min on 16 vCPUs (Intel Xeon)."]}}